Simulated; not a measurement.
{"formula": "KV3O8", "space_group": "P2_1/m", "property": "refractive index and optical absorption", "method": {"name": "r²SCAN by independent particles, moved to HSE06's gap, without excitons, local fields, phonons or spin–orbit coupling", "program": "dft", "known_error": "In our tests on 54 crystals with direct gaps over 1.2 eV, it missed the refractive index measured below the gap by 3% on average, while Abbe numbers were about a quarter too high, and absorption near the edge was often only half the measured."}, "notes": ["The onsets share the error of HSE06's gap. In our tests on 25 oxides of early transition metals to which it gave 2 to 4 eV, HSE06 missed the measured gap, mostly an edge of absorption, by 0.4 eV on average, and was usually too wide.", "Coordinates of k are in the reciprocal axes of the conventional cell.", "The remaining notes are on the crystal's structure and ground state.", "In our tests on thirteen oxides of pentavalent V, the gap in r²SCAN was from 13% narrower than the measured one to 30% wider, and more often wider."], "values": {"refractive_index_at_long_wavelengths": 2.14, "electronic_permittivity": 4.58, "refractive_index_at_589_nm": 2.24, "refractive_index_at_589_nm_by_polarisation": {"at 7° from c": 2.1, "along b": 2.29, "nearly perpendicular to the bc plane": 2.32}, "birefringence_at_long_wavelengths": 0.17, "birefringence_at_589_nm": 0.222, "abbe_number": 15, "onset_of_direct_absorption_at_1_per_μm_eV": 3.62, "onset_above_band_gap_eV": 0.16, "onset_of_direct_absorption_at_10_per_μm_eV": 3.68, "direct_absorption_at_589_nm_per_μm": 0, "efficiency_of_an_ideal_solar_cell_0.5_μm_thick_by_direct_absorption_percent": 0.8}, "structure": {"cell": {"a": 5.001, "b": 8.396, "c": 7.702, "beta": 98.37}, "sites": [["K", "2e", 0.0387, 0.25, 0.4395], ["V", "2e", 0.0735, 0.25, 0.9268], ["V", "4f", 0.4463, 0.5543, 0.1879], ["O", "2e", 0.4068, 0.25, 0.739], ["O", "2e", 0.8901, 0.25, 0.0789], ["O", "4f", 0.1226, 0.6003, 0.2319], ["O", "4f", 0.3179, 0.0877, 0.9942], ["O", "4f", 0.4205, 0.5652, 0.6638]], "relaxed_in": "r²SCAN", "starting_structure": "a calculated one from the Materials Project"}, "ground_state": {"method": "r²SCAN", "program": "dft", "energy_above_hull_meV_per_atom": 0, "magnetic_order": "none"}, "notes_on_the_results": {"notes": ["Every transition is moved up by 1.15 eV, which makes the least direct gap 3.62 eV, as in HSE06. The band gap in HSE06 is 3.46 eV, and without phonons nothing is absorbed between the two.", "The transition across r²SCAN's least direct gap, at a point near k = (0.37, 0, −0.15), is weak: its Kane energy 2|p|²/m is 0.13 eV, as a mean over polarisations. The first transition at that point whose mean Kane energy is 1 eV or more lies 2.57 eV higher. But absorption is strong just above that gap, so the transition across the least direct gap doesn't describe the edge.", "Some polarisation reaches 1 per μm at 3.62 eV, and at 4.02 eV all of them do, a spread of 0.40 eV. The first polarisation lies along b and the last at 12° from c, 90° apart.", "Up to 11 eV, the mean ε₂, smoothed, has peaks of 3.9 at 4.5 eV, 5.8 at 6.2 eV, 5.9 at 8.3 eV and 5.4 at 9.1 eV."]}, "run_times": {"this_property": ["HSE06 single point with band energies (24 atoms, 36 k-points, bands at 7 k-points): 52 s on 16 vCPUs (AMD EPYC).", "r²SCAN single point with independent-particle optics, 2 runs (24 atoms, 60 k-points): 40 s (1 k-point for the optics, 64 empty bands) and 10 min (100 empty bands) on 4 vCPUs (AMD EPYC).", "Together these used 58 vCPU-minutes."]}}